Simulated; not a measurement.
{"formula": "C13H16O5", "space_group": "C2", "property": "electric field gradients and quadrupole couplings", "method": {"name": "r²SCAN+rVV10", "program": "dft", "known_error": "In our tests on 74 crystals, 83 quadrupole couplings of various elements lay typically 10% from the measured ones, and within 25% four times in five, though small ones can be far off."}, "notes": ["The gradients are for atoms at rest. Vzz is the tensor's principal value of largest size. A coupling is the size of eQVzz/h, for the isotope's tabulated quadrupole moment Q (Stone, IAEA, INDC(NDS)-0833, 2021). A site's number counts its element's sites in the structure's order.", "Our tests had no ²H. Where water or a CH₃, NH₃ or NH₄ group turns, a measured coupling is an average, and can be far smaller.", "The remaining notes are on the crystal's structure and ground state.", "In a crystal of molecules, the gap in r²SCAN+rVV10 was typically 35 to 45% narrower than by G₀W₀ in our tests."], "caution": "Some of these results are doubtful; see the notes after them.", "structure": {"cell": {"a": 11.769, "b": 5.583, "c": 17.602, "beta": 101.11}, "sites": [["C", "4c", 0.0111, 0, 0.3865], ["C", "4c", 0.0285, 0.8021, 0.7242], ["C", "4c", 0.0535, 0.5185, 0.9098], ["C", "4c", 0.0946, 0.6752, 0.6694], ["C", "4c", 0.093, 0.7048, 0.2789], ["C", "4c", 0.1024, 0.3625, 0.8635], ["C", "4c", 0.1153, 0.7174, 0.9429], ["C", "4c", 0.1392, 0.9355, 0.4052], ["C", "4c", 0.1646, 0.7076, 0.3621], ["C", "4c", 0.214, 0.4033, 0.8501], ["C", "4c", 0.2239, 0.1005, 0.1154], ["C", "4c", 0.2269, 0.7569, 0.9306], ["C", "4c", 0.235, 0.736, 0.201], ["H", "4c", 0.0076, 0.1577, 0.5812], ["H", "4c", 0.0334, 0.4867, 0.0803], ["H", "4c", 0.0529, 0.211, 0.8361], ["H", "4c", 0.0708, 0.4872, 0.6604], ["H", "4c", 0.0756, 0.8101, 0.7839], ["H", "4c", 0.0777, 0.8421, 0.9782], ["H", "4c", 0.0873, 0.518, 0.2587], ["H", "4c", 0.1268, 0.8243, 0.5106], ["H", "4c", 0.1374, 0.1312, 0.1261], ["H", "4c", 0.1881, 0.6939, 0.6892], ["H", "4c", 0.1842, 0.0874, 0.3854], ["H", "4c", 0.1966, 0.4781, 0.4467], ["H", "4c", 0.1969, 0.1768, 0.7512], ["H", "4c", 0.201, 0.5746, 0.1684], ["H", "4c", 0.2249, 0.4106, 0.0428], ["H", "4c", 0.2429, 0.2075, 0.6409], ["O", "4c", 0.0207, 0.0422, 0.6935], ["O", "4c", 0.0604, 0.8055, 0.5979], ["O", "4c", 0.1374, 0.4978, 0.3996], ["O", "4c", 0.1439, 0.8521, 0.2288], ["O", "4c", 0.1798, 0.9163, 0.4858]], "relaxed_in": "r²SCAN+rVV10", "starting_structure": "a measured one from the Crystallography Open Database"}, "values": {"sites": {"C1": {"Vzz_1e21_V_per_m2": 3.85, "asymmetry": 0.96}, "C2": {"Vzz_1e21_V_per_m2": 3.97, "asymmetry": 0.18}, "C3": {"Vzz_1e21_V_per_m2": 2.9, "asymmetry": 0.18}, "C4": {"Vzz_1e21_V_per_m2": 4.31, "asymmetry": 0.24}, "C5": {"Vzz_1e21_V_per_m2": 3.48, "asymmetry": 0.18}, "C6": {"Vzz_1e21_V_per_m2": 2.75, "asymmetry": 0.11}, "C7": {"Vzz_1e21_V_per_m2": 2.8, "asymmetry": 0.18}, "C8": {"Vzz_1e21_V_per_m2": 3.73, "asymmetry": 0.25}, "C9": {"Vzz_1e21_V_per_m2": 2.99, "asymmetry": 0.11}, "C10": {"Vzz_1e21_V_per_m2": 2.92, "asymmetry": 0.33}, "C11": {"Vzz_1e21_V_per_m2": 2.83, "asymmetry": 0.09}, "C12": {"Vzz_1e21_V_per_m2": 3.17, "asymmetry": 0.06}, "C13": {"Vzz_1e21_V_per_m2": 3.69, "asymmetry": 0.24}, "H1": {"Vzz_1e21_V_per_m2": 2.61, "asymmetry": 0.04, "isotope": "2H", "quadrupole_coupling_size_MHz": 0.181, "highest_NQR_line_MHz": 0.137}, "H2": {"Vzz_1e21_V_per_m2": 2.9, "asymmetry": 0.06, "isotope": "2H", "quadrupole_coupling_size_MHz": 0.2, "highest_NQR_line_MHz": 0.153}, "H3": {"Vzz_1e21_V_per_m2": 2.82, "asymmetry": 0.08, "isotope": "2H", "quadrupole_coupling_size_MHz": 0.195, "highest_NQR_line_MHz": 0.15}, "H4": {"Vzz_1e21_V_per_m2": 2.72, "asymmetry": 0.05, "isotope": "2H", "quadrupole_coupling_size_MHz": 0.188, "highest_NQR_line_MHz": 0.143}, "H5": {"Vzz_1e21_V_per_m2": 2.69, "asymmetry": 0.06, "isotope": "2H", "quadrupole_coupling_size_MHz": 0.186, "highest_NQR_line_MHz": 0.142}, "H6": {"Vzz_1e21_V_per_m2": 2.92, "asymmetry": 0.06, "isotope": "2H", "quadrupole_coupling_size_MHz": 0.202, "highest_NQR_line_MHz": 0.155}, "H7": {"Vzz_1e21_V_per_m2": 2.53, "asymmetry": 0.06, "isotope": "2H", "quadrupole_coupling_size_MHz": 0.175, "highest_NQR_line_MHz": 0.134}, "H8": {"Vzz_1e21_V_per_m2": 3.73, "asymmetry": 0.14, "isotope": "2H", "quadrupole_coupling_size_MHz": 0.257, "highest_NQR_line_MHz": 0.202}, "H9": {"Vzz_1e21_V_per_m2": 2.89, "asymmetry": 0.06, "isotope": "2H", "quadrupole_coupling_size_MHz": 0.2, "highest_NQR_line_MHz": 0.153}, "H10": {"Vzz_1e21_V_per_m2": 2.65, "asymmetry": 0.06, "isotope": "2H", "quadrupole_coupling_size_MHz": 0.183, "highest_NQR_line_MHz": 0.14}, "H11": {"Vzz_1e21_V_per_m2": 2.64, "asymmetry": 0.06, "isotope": "2H", "quadrupole_coupling_size_MHz": 0.183, "highest_NQR_line_MHz": 0.14}, "H12": {"Vzz_1e21_V_per_m2": 3.38, "asymmetry": 0.15, "isotope": "2H", "quadrupole_coupling_size_MHz": 0.234, "highest_NQR_line_MHz": 0.184}, "H13": {"Vzz_1e21_V_per_m2": 2.52, "asymmetry": 0.08, "isotope": "2H", "quadrupole_coupling_size_MHz": 0.174, "highest_NQR_line_MHz": 0.134}, "H14": {"Vzz_1e21_V_per_m2": 2.6, "asymmetry": 0.08, "isotope": "2H", "quadrupole_coupling_size_MHz": 0.18, "highest_NQR_line_MHz": 0.138}, "H15": {"Vzz_1e21_V_per_m2": 2.85, "asymmetry": 0.06, "isotope": "2H", "quadrupole_coupling_size_MHz": 0.197, "highest_NQR_line_MHz": 0.151}, "H16": {"Vzz_1e21_V_per_m2": 2.59, "asymmetry": 0.04, "isotope": "2H", "quadrupole_coupling_size_MHz": 0.179, "highest_NQR_line_MHz": 0.136}, "O1": {"Vzz_1e21_V_per_m2": -18.8, "asymmetry": 0.78, "Vzz_axis": "at 89° to its shortest bond (to C)", "isotope": "17O", "quadrupole_coupling_size_MHz": 11.6, "highest_NQR_line_MHz": 3.19}, "O2": {"Vzz_1e21_V_per_m2": -19.8, "asymmetry": 0.84, "Vzz_axis": "at 89° to its shortest bond (to C)", "isotope": "17O", "quadrupole_coupling_size_MHz": 12.2, "highest_NQR_line_MHz": 3.32}, "O3": {"Vzz_1e21_V_per_m2": -16.3, "asymmetry": 1.0, "isotope": "17O", "quadrupole_coupling_size_MHz": 10.1, "highest_NQR_line_MHz": 2.67}, "O4": {"Vzz_1e21_V_per_m2": -18.8, "asymmetry": 0.93, "Vzz_axis": "at 90° to its shortest bond (to C)", "isotope": "17O", "quadrupole_coupling_size_MHz": 11.7, "highest_NQR_line_MHz": 3.12}, "O5": {"Vzz_1e21_V_per_m2": -16.7, "asymmetry": 0.9, "Vzz_axis": "at 90° to the line to its nearest atom, an H", "isotope": "17O", "quadrupole_coupling_size_MHz": 10.3, "highest_NQR_line_MHz": 2.78}}}, "ground_state": {"method": "r²SCAN+rVV10", "program": "dft", "energy_above_hull_meV_per_atom": 227, "magnetic_order": "none"}, "notes_on_the_results": {"notes": ["By Löwdin's projections, O1's p orbital along the axis of Vzz holds 1.87 electrons, and the two across it 1.42 each on average; O2's p orbital along the axis of Vzz holds 1.90 electrons, and the two across it 1.42 each on average; O4's p orbital along the axis of Vzz holds 1.89 electrons, and the two across it 1.43 each on average. These counts move charge from anions to cations, so they compare only between sites with like neighbours, and to about 0.03 electron. In our tests such counts followed large changes of a gradient, but not always those of about 10%.", "Where the asymmetry is near 1, Vzz's sign and axis say little.", "The remaining notes are on the crystal's structure and ground state.", "Its volume ends 7% smaller than in the measured structure from which it began. The calculation leaves out thermal and zero-point expansion."]}, "run_times": {"this_property": ["r²SCAN+rVV10 single point with electric field gradients (68 atoms, 80 k-points): 33 s on 16 vCPUs (AMD EPYC).", "r²SCAN+rVV10 single point (68 atoms, 80 k-points): 32 s on 16 vCPUs (AMD EPYC).", "Together these used 17 vCPU-minutes."]}}